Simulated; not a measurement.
{"formula": "ScHf5N6", "space_group": "C2/m", "property": "plasma frequency and Fermi velocity", "method": {"name": "r²SCAN", "program": "The DFT code and BoltzTraP2 26.3.1", "known_error": "In our tests on 28 metals, its plasma frequencies missed the measured ones by 13% in the median and were mostly too high, most of all in the magnets Fe and FeSn, at 1.7 and 2.6 times the measured."}, "notes": ["The sums over the Fermi surface are at 300 K, without spin–orbit coupling. The plasma frequency is Drude's, unscreened. All electrons are taken to have one mean free path λ, which isn't calculated. Correlations that make electrons heavier are left out."], "caution": "Some of these results are doubtful; see the notes after them.", "structure": {"cell": {"a": 5.533, "b": 9.583, "c": 5.533, "beta": 109.45}, "sites": [["Sc", "2a", 0, 0, 0], ["Hf", "2d", 0, 0.5, 0.5], ["Hf", "4g", 0, 0.3336, 0], ["Hf", "4h", 0, 0.1644, 0.5], ["N", "4i", 0.2502, 0, 0.7518], ["N", "8j", 0.2496, 0.3332, 0.7487]], "relaxed_in": "r²SCAN", "starting_structure": "a calculated one from the Alexandria database"}, "values": {"plasma_frequency_eV": 7.33, "rms_fermi_velocity_1e5_m_per_s": 9.31, "resistivity_times_mean_free_path_1e-16_ohm_m2": 8.98, "lowest_plasma_frequency_eV": 6.86, "highest_plasma_frequency_eV": 7.78, "resistivity_times_mean_free_path_along_best_axis_1e-16_ohm_m2": 8.09, "resistivity_times_mean_free_path_along_worst_axis_1e-16_ohm_m2": 10.0}, "ground_state": {"method": "r²SCAN", "program": "dft", "energy_above_hull_meV_per_atom": 14, "magnetic_order": "none"}, "notes_on_the_results": {"notes": ["The plasma frequency is 7.78 eV at 31° from the normal to the bc plane, 7.33 along b and 6.86 at 31° from c, with a root mean square of 7.33.", "The resistivity times λ is 8.09 × 10⁻¹⁶ Ω m² at 33° from the normal to the bc plane, 9.06 along b and 10.0 at 33° from c, with a harmonic mean of 8.98.", "A check of the slopes at some points suggests that the interpolation makes the plasma frequency about 4% too low."]}, "run_times": {"this_property": ["r²SCAN single point with band energies, 15 runs (12 atoms, 288 k-points): from 10 s (bands at 165 k-points) to 45 s (bands at 1,577 k-points) on 16 vCPUs (AMD EPYC), summing to 7.2 min.", "BoltzTraP2, band interpolation and Boltzmann transport, 3 runs (12 atoms, 6 bands): from 14 s (165 irreducible k-points) to 19 s (1,106 irreducible k-points) on 4 vCPUs (AMD EPYC), summing to 48 s.", "BoltzTraP2, band interpolation and Boltzmann transport, 2 runs (12 atoms, 6 bands): 33 s (3,312 irreducible k-points) and 4.3 min (9,462 irreducible k-points) on 32 vCPUs (Intel Xeon).", "Together these used 4.6 vCPU-hours."]}}